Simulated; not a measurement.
{"formula": "Ba3CaTe4", "space_group": "Cmmm", "property": "effective masses", "method": {"name": "r²SCAN+rVV10 without spin–orbit coupling or phonons, as the bare bands' conductivity masses, averaged over each edge's carriers at 300 K", "program": "The DFT code and BoltzTraP2 26.3.1", "known_error": "In our tests against HSE06 with spin–orbit coupling, r²SCAN's mean masses were 8% off for the electrons of 12 semiconductors and 13% off for the holes of nine, which were mostly too light."}, "notes": ["A carrier's mass is the harmonic mean over directions.", "The distance to the next band is the least at one k-point, among the states within 0.1 eV of the edge.", "Spin–orbit coupling on its heavy atoms can change the masses markedly.", "Spin–orbit coupling splits a degenerate valence top, and can make the holes' density-of-states mass lighter.", "Coordinates of k are in the reciprocal axes of the conventional cell.", "The remaining notes are on the crystal's structure and ground state.", "The gap in r²SCAN+rVV10 is typically 20 to 30% too narrow, by our tests.", "With spin–orbit coupling a gap in r²SCAN+rVV10 is usually too narrow, so it needn't be nearer the real one than the gap without."], "values": {"electron_mass_mₑ": 0.41, "electron_masses_by_direction_mₑ": {"along b": 0.37, "along a": 0.44, "along c": 0.44}, "electron_density_of_states_mass_mₑ": 0.63, "effective_density_of_conduction_states_at_300_K_per_cm3": 1.3e+19, "conduction_bottom_at": "zone-boundary point k = (0, 1, 0.5)", "distance_to_the_next_conduction_band_eV": 0.04, "hole_mass_mₑ": 0.64, "hole_masses_by_direction_mₑ": {"along b": 0.6, "along c": 0.64, "along a": 0.67}, "hole_density_of_states_mass_mₑ": 1.4, "effective_density_of_valence_states_at_300_K_per_cm3": 3.9e+19, "valence_top_at": "Γ", "distance_to_the_next_valence_band_eV": 0.0}, "structure": {"cell": {"a": 9.707, "b": 13.72, "c": 4.851}, "sites": [["Ba", "2a", 0, 0, 0], ["Ba", "4f", 0.25, 0.25, 0.5], ["Ca", "2b", 0.5, 0, 0], ["Te", "4h", 0.2665, 0, 0.5], ["Te", "4i", 0, 0.2587, 0]], "relaxed_in": "r²SCAN+rVV10", "starting_structure": "a calculated one from the Alexandria database"}, "ground_state": {"method": "r²SCAN+rVV10", "program": "dft", "energy_above_hull_meV_per_atom": 35, "magnetic_order": "none"}, "notes_on_the_results": {"notes": ["Two bands meet at the valence top."]}, "run_times": {"this_property": ["r²SCAN+rVV10 single point with band energies (8 atoms, 32 k-points, bands at 33 k-points): 16 s on 4 vCPUs (AMD EPYC).", "r²SCAN+rVV10 single point with band energies, 5 runs (8 atoms, 32 k-points): from 10 s (bands at 248 k-points) to 36 s (bands at 320 k-points) on 16 vCPUs, summing to 1.7 min.", "BoltzTraP2, band interpolation and Boltzmann transport (8 atoms, 5 bands, 677 irreducible k-points): 14 s on 4 vCPUs (AMD EPYC).", "Together these used 29 vCPU-minutes."]}}